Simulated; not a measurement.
{"formula": "FeNb3S6", "space_group": "P6_322", "property": "surface energy and work function", "of": {"face": "(1 0 -1 0)", "terminations": ["FeNb2S4, with FeNb2S4 at 1.68 Å beneath it as cut", "Nb2S4, with FeNb2S4 at 1.67 Å beneath it as cut"]}, "method": {"name": "r²SCAN on a slab", "program": "dft", "known_error": "In our r²SCAN tests on four faces of Fe and Ni, work functions were 0.25 to 1.0 eV too low, and Fe's mean surface energy matched measurement; other magnets' are untested."}, "notes": ["The slab was started in the crystal's magnetic order, and no other was tried at the face.", "The surface stress is rough: in our test on one face of a metal, it went from 0.8 to 1.9 N/m with the mesh and the thickness.", "The moments are sizes, for each element's outermost atoms, however deep those lie. Each is within a sphere whose radius is about 0.4 of its atom's shortest bond, so a change in that bond at the face changes the value by that alone.", "The slab's two sides differ, so its energy and stress are their means, and any pair of numbers is in the order of the terminations.", "The slab is bare and stoichiometric. A learned potential (PET-OMat) chose its cut and starting positions, from which r²SCAN relaxed it, with its middle held. A reconstruction may have been missed, and no other thickness was tried.", "The remaining notes are on the crystal's structure and ground state.", "Without a U, r²SCAN can turn an insulating sulfide or selenide with moments into a metal, as r²SCAN did GaV₄S₈ in our tests, though most such metals had no gap in HSE06 either.", "r²SCAN can give a metal moments that are too large, or that the real one lacks, and can choose the wrong order."], "caution": "The crystal's structure or ground state is in some doubt; see the notes after the results.", "values": {"mean_surface_energy_J_per_m2": 1.42, "work_function_eV": [4.53, 4.45], "mean_tensile_surface_stress_averaged_over_directions_N_per_m": 0.1, "outer_atoms_move_out_from_slab_middle_A": [{"S": {"least": 0.09, "greatest": 0.22}, "Nb": -0.28, "Fe": -0.41}, {"S": 0.01, "Nb": -0.28}], "moment_within_spheres_of_topmost_atoms_μB": [{"Fe": 3.06}, {"Fe": 3.21}], "their_moment_within_spheres_in_the_crystal_μB": [{"Fe": 3.26}, {"Fe": 3.26}]}, "structure": {"cell": {"a": 5.805, "c": 12.242}, "sites": [["Fe", "2c", "1/3", "2/3", 0.25], ["Nb", "2a", 0, 0, 0], ["Nb", "4f", "1/3", "2/3", 0.5021], ["S", "12i", -0.001, 0.3321, 0.6275]], "relaxed_in": "r²SCAN", "starting_structure": "a measured one from the Crystallography Open Database", "slab": {"atoms": 120, "thickness_A": 15.1, "surface_cell": {"a": 11.61, "b": 13.55, "gamma": 115.3}}}, "ground_state": {"method": "r²SCAN", "program": "dft", "energy_above_hull_meV_per_atom": 0, "magnetic_order": "antiferromagnetic"}, "notes_on_the_results": {"notes": ["The cut breaks 11.3 Nb–Nb (3.34 to 3.36 Å), 11.3 Nb–S (2.47 to 2.50 Å) and 2.8 Fe–S (2.45 to 2.46 Å) bonds per nm², for the two new faces together.", "Another cut of this face gives 1.42 J/m², as the mean of its two sides.", "Another cut of this face gives 1.48 J/m².", "The remaining notes are on the crystal's structure and ground state.", "In its magnetic order, a distortion shifts atoms by up to 0.01 Å, which is averaged out in the structure that is given."]}, "run_times": {"this_property": ["The learned potential PET-OMat, first guess at the structure, which DFT may not use (40 atoms): 9 s on 4 vCPUs (AMD EPYC).", "The learned potential PET-OMat, screening and relaxations of candidate slabs, 5 runs: from 9 s (at most 96 atoms) to 2.6 min (at most 153 atoms, 3 faces) on 16 vCPUs (AMD EPYC), summing to 7.3 min.", "r²SCAN relaxation in a fixed cell (40 atoms, 28 k-points, spin-polarised, cell with vacuum, 5 steps): 15 s on one H100 GPU.", "r²SCAN relaxation in a fixed cell (40 atoms, 28 k-points, spin-polarised, cell with vacuum, 7 steps): 5.8 min on 16 vCPUs (AMD EPYC).", "r²SCAN single point (40 atoms, 60 k-points, spin-polarised, cell with vacuum): 4.0 min on 16 vCPUs (AMD EPYC).", "r²SCAN single point (40 atoms, 360 k-points, spin-polarised): 7.0 min on 32 vCPUs (AMD EPYC).", "r²SCAN single point (40 atoms, 60 k-points, spin-polarised, cell with vacuum): 16 s on one H100 GPU.", "r²SCAN relaxation in a fixed cell, 3 runs (120 atoms, 12 k-points, spin-polarised, cell with vacuum): from 11 min (6 steps) to 25 min (7 steps) on 32 vCPUs (Intel Xeon), summing to 50 min.", "r²SCAN relaxation in a fixed cell, 2 runs (80 atoms, 21 k-points, spin-polarised, cell with vacuum): 27 min (12 steps) and 59 min (21 steps) on 16 vCPUs (Intel Xeon).", "r²SCAN single point, 7 runs (spin-polarised): from 4.6 min (40 atoms, 260 k-points) to 31 min (120 atoms, 20 k-points, cell with vacuum) on 16 vCPUs, summing to 1.8 h.", "Together these used 87 vCPU-hours and 30 s of an H100.", "These runs were for 7 cuts of its faces together."]}}